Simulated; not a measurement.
{"formula": "V2Co2Ir2ZnAl", "space_group": "P-4m2", "property": "Mössbauer parameters", "of": {"nucleus": "193Ir"}, "method": {"name": "r²SCAN", "program": "dft", "known_error": "These runs use the DFT code's usual PAW data, as the ground state did."}, "notes": ["The hyperfine field rests on the calculated magnetic order, leaves out its orbital and dipolar parts, which can be as large, and isn't given as a value. It has hardly been tested at this nucleus, and may be several times off.", "Spin–orbit coupling is left out, which can move the gradients at and beside Ir. In our tests it moved some heavy elements' by next to nothing, and Bi's in Bi₂Se₃ by over half.", "The gradients are those of the magnetic state, whose order, uneven filling of the orbitals or slight distortion can give a site a gradient or an asymmetry that the structure's symmetry forbids.", "The remaining notes are on the crystal's structure and ground state.", "r²SCAN can give a metal moments that are too large, or that the real one lacks, and can choose the wrong order."], "values": {"sites": {"Ir": {"isomer_shift_mm_per_s": 1.23, "quadrupole_splitting_mm_per_s": 0.35, "Vzz_1e21_V_per_m2": 2.24, "asymmetry": 0.14, "Vzz_axis": "at right angles to c", "contact_hyperfine_field_T": null}}}, "structure": {"cell": {"a": 4.174, "c": 5.912}, "sites": [["V", "1a", 0, 0, 0], ["V", "1c", 0.5, 0.5, 0.5], ["Co", "2g", 0, 0.5, 0.2462], ["Ir", "2g", 0, 0.5, 0.7434], ["Zn", "1b", 0.5, 0.5, 0], ["Al", "1d", 0, 0, 0.5]], "relaxed_in": "r²SCAN", "starting_structure": "a calculated one from the Open Quantum Materials Database"}, "ground_state": {"method": "r²SCAN", "program": "dft", "energy_above_hull_meV_per_atom": 0, "magnetic_order": "antiferromagnetic"}, "notes_on_the_results": {"notes": ["The parameters are for atoms at rest. Velocities are for the γ ray of 73 keV. The splitting has the sign of eQVzz, for the ground level's tabulated quadrupole moment Q of +751 mb (Stone, IAEA, INDC(NDS)-0833, 2021).", "At Ir the calculation gives a contact hyperfine field of size 18.1 T.", "By Löwdin's projections in the DFT code, Ir's d orbitals hold 8.11 electrons, and dxy + dx²−y² − (dxz + dyz)/2 − dz² is −0.01, with z along the axis of Vzz. These counts move charge from anions to cations, so they compare only between sites with like neighbours, and to about 0.03 electron. A positive imbalance makes Vzz more positive, but uneven p orbitals, which aren't counted, often outweigh it.", "The isomer shift is against Ir metal, from the density at the nucleus by a straight line that is fitted to the measured shifts of 7 sites. So few sites make the known error itself unsure, and five of them are complex ions, which we calculated in salts of our own choice."]}, "run_times": {"this_property": ["r²SCAN single point with electric field gradients (8 atoms, 3,872 k-points, spin-polarised): 2.0 min on 16 vCPUs (Intel Xeon).", "r²SCAN single point with electric field gradients on a coarser k-mesh as a check (8 atoms, 1,792 k-points, spin-polarised): 4.0 min on 4 vCPUs (Intel Xeon).", "r²SCAN single point (8 atoms, 864 k-points, spin-polarised): 77 s on 16 vCPUs (AMD EPYC).", "Together these used 68 vCPU-minutes."]}}